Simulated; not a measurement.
{"formula": "Li3Ca2TaS6", "space_group": "C2/m", "property": "effective masses", "method": {"name": "r²SCAN without spin–orbit coupling or phonons, as the bare bands' conductivity masses, averaged over each edge's carriers at 300 K", "program": "The DFT code and BoltzTraP2 26.3.1", "known_error": "In our tests against HSE06 with spin–orbit coupling, r²SCAN's mean masses were 8% off for the electrons of 12 semiconductors and 13% off for the holes of nine, which were mostly too light."}, "notes": ["A carrier's mass is the harmonic mean over directions.", "The distance to the next band is the least at one k-point, among the states within 0.1 eV of the edge.", "Spin–orbit coupling on its heavy atoms can change the masses markedly.", "Coordinates of k are in the reciprocal axes of the conventional cell.", "The remaining notes are on the crystal's structure and ground state.", "The gap in r²SCAN is typically 20 to 30% too narrow, by our tests."], "structure": {"cell": {"a": 6.652, "b": 11.699, "c": 6.415, "beta": 109.27}, "sites": [["Li", "2a", 0, 0, 0], ["Li", "4g", 0, 0.3588, 0], ["Ca", "4h", 0, 0.1696, 0.5], ["Ta", "2d", 0, 0.5, 0.5], ["S", "4i", 0.2715, 0, 0.7357], ["S", "8j", 0.2261, 0.3522, 0.7452]], "relaxed_in": "r²SCAN", "starting_structure": "a calculated one from the Alexandria database"}, "values": {"electron_mass_mₑ": 1.0, "electron_masses_by_direction_mₑ": {"along [10−1]": 0.83, "at 2° from [101]": 1.1, "along b": 1.3}, "electron_density_of_states_mass_mₑ": 1.6, "effective_density_of_conduction_states_at_300_K_per_cm3": 5.2e+19, "conduction_bottom_at": "zone-boundary point k = (0.5, 0.5, −0.5)", "distance_to_the_next_conduction_band_eV": 0.19, "hole_mass_mₑ": 0.91, "hole_masses_by_direction_mₑ": {"at 4° from the normal to the ab plane": 0.4, "along b": 2.4, "at 4° from a": 2.7}, "hole_density_of_states_mass_mₑ": 2.4, "effective_density_of_valence_states_at_300_K_per_cm3": 9.4e+19, "valence_top_at": "near k = (0.15, 0, −0.04)", "distance_to_the_next_valence_band_eV": 0.01}, "ground_state": {"method": "r²SCAN", "program": "dft", "energy_above_hull_meV_per_atom": 40, "magnetic_order": "none"}, "notes_on_the_results": {"notes": ["The valence band comes within 0.02 eV of its top at Γ too."]}, "run_times": {"this_property": ["r²SCAN single point with band energies, 5 runs (12 atoms, 36 k-points): from 7 s (bands at 78 k-points) to 22 s (bands at 320 k-points) on 16 vCPUs (Intel Xeon), summing to 61 s.", "r²SCAN single point with band energies (12 atoms, 36 k-points, bands at 1 k-point): 11 s on 4 vCPUs (Intel Xeon).", "BoltzTraP2, band interpolation and Boltzmann transport (12 atoms, 6 bands, 594 irreducible k-points): 7 s on 4 vCPUs (Intel Xeon).", "Together these used 17 vCPU-minutes."]}}